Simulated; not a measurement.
{"formula": "Zr6CoAl2", "space_group": "P-62m", "property": "magnetic ground state among collinear orders", "method": {"name": "r²SCAN", "program": "dft", "known_error": "On metals of V to Ni other than oxides and halides in our tests, it told rightly whether a magnet has a net moment or is an antiferromagnet in 82 of 96, made strong magnets' net moments 14% too large on average, and gave moments to 13 of 22 that have no magnetic order."}, "notes": ["The moments are spins alone, and a site's is that within a sphere whose radius is about 0.4 of its atom's shortest bond.", "A label such as Zr1 counts that element's sites, in the structure's order.", "Moments that are too large can reverse the polarisation's sign, as they do in iron.", "r²SCAN puts the magnetic metals Cr, Fe and Co too low in energy beside many of their compounds, so one that has been made can seem unstable, most of all where that element is among its competing phases.", "In our tests r²SCAN made most magnetic metals' net moments too large, a few by over half. A weak moment can be several times too large, and even a large one may not be real."], "caution": "Some of these results are doubtful; see the notes after them.", "structure": {"cell": {"a": 7.929, "c": 3.336}, "sites": [["Zr", "3f", 0.4018, 0, 0], ["Zr", "3g", 0.752, 0, 0.5], ["Co", "1a", 0, 0, 0], ["Al", "2d", "1/3", "2/3", 0.5]], "relaxed_in": "r²SCAN", "starting_structure": "a calculated one from the Materials Project"}, "values": {"magnetic_order": "ferromagnetic", "kind_of_order_is_decided_in_this_method": false, "net_moment_μB_per_formula_unit": 1.22, "magnetisation_T": 0.078, "site_moments_μB": {"Zr1": 0.1, "Zr2": 0.06, "Co": 0.11}, "spin_polarisation_at_fermi_level_percent": -12, "list_of_orders": [{"order": "parallel spins", "energy_meV_per_magnetic_atom": -1.4}, {"order": "no moments", "energy_meV_per_magnetic_atom": 0}]}, "ground_state": {"method": "r²SCAN", "program": "dft", "energy_above_hull_meV_per_atom": 9}, "notes_on_the_results": {"notes": ["By their coarse meshes of k-points, the list's energies can be several meV off.", "The polarisation is averaged over about 0.1 eV, and is negative since it favours the minority spin.", "The magnetic order is undecided, since the lowest states are too close to rank with confidence. One of them has no moments, and the values are for another. DFT often gives a metal weak moments that the real one lacks, so this one's may not be real.", "This is the lowest state found from five collinear starts. The list's distances and energies, per Zr or Co atom, are from rougher runs with fewer k-points, on the structure relaxed from parallel spins. With the full k-points, and relaxed only where that promised a gain, the best other state lies 1.8 meV per Zr or Co atom higher."]}}